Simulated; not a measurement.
{"formula": "CeAgP4O12", "space_group": "P2_1/c", "property": "orbital make-up of the electronic states", "method": {"name": "r²SCAN+U (U = 1 eV on Ce), with Löwdin's projections of the states", "program": "dft", "known_error": "We haven't tested it with a U on an f shell, and without a U another choice of orbitals often changes a share by 10 to 60% of itself, and typically moves a centre by 0.1 eV, or by 0.3 for an early metal's d and 0.7 for a metal's p."}, "notes": ["The DFT code projects the states on free atoms' orbitals, made orthogonal by Löwdin's method, and our own script averages over energy, so counts and shares are approximate.", "A shell's centre is the mean energy of the middle 80% of its filled states, over all its element's atoms, and its marks are the means around their 10% and 90% points. Its count includes its share of the bonds, so a formally empty shell has one too.", "Energies are from the valence-band top, and states are counted down to −12 eV. A shell may have gaps between its marks, so its centre is a mean and needn't be a level. Weight in a distant band can pull a mark far out, and the centre too.", "The U lowers the filled states of the shell that it acts on and raises the empty ones, so these figures depend on its size.", "The shares of the highest filled and the lowest empty state are means over any states that are degenerate with them. Those within 0.3 eV can differ, since a flatter band nearby can outweigh that state.", "Most metals' empty p shells aren't projected on, so their neighbours' counts and shares take in part of that weight.", "The d shell of Ce is wide enough to take in part of the neighbours' states, so its weight in the filled states can be too high.", "These states are calculated without spin–orbit coupling, which would split Ce 4f.", "The remaining notes are on the crystal's structure and ground state.", "In our tests on UO₂, CeO₂ and CeF₃, the gap in r²SCAN+U was about 1 to 3 eV too narrow (against the measured gaps in Chen and Kaltsoyannis, J. Phys. Chem. C 126, 11426, 2022; Lukens et al., Chemical Science, 2023; and Itoh et al., Journal of Luminescence, 2009).", "r²SCAN+U can choose the wrong magnetic order, or give one to a crystal that really has none."], "caution": "Some of these results are doubtful; see the notes after them.", "structure": {"cell": {"a": 7.295, "b": 13.208, "c": 12.349, "beta": 125.54}, "sites": [["Ag", "4e", 0.0641, 0.2256, 0.0668], ["Ce", "4e", 0.4608, 0.2155, 0.9757], ["P", "4e", 0.0069, 0.5985, 0.2553], ["P", "4e", 0.1184, 0.6142, 0.7371], ["P", "4e", 0.3396, 0.627, 0.1947], ["P", "4e", 0.4298, 0.0882, 0.6977], ["O", "4e", 0.0788, 0.5144, 0.7926], ["O", "4e", 0.0881, 0.1426, 0.8957], ["O", "4e", 0.0964, 0.6213, 0.1667], ["O", "4e", 0.1913, 0.6033, 0.4007], ["O", "4e", 0.1953, 0.1642, 0.2949], ["O", "4e", 0.2153, 0.6901, 0.8458], ["O", "4e", 0.3015, 0.579, 0.7128], ["O", "4e", 0.323, 0.71, 0.1074], ["O", "4e", 0.347, 0.1595, 0.5843], ["O", "4e", 0.3521, 0.5227, 0.1335], ["O", "4e", 0.3623, 0.1066, 0.7891], ["O", "4e", 0.481, 0.1311, 0.1597]], "relaxed_in": "r²SCAN+U (U = 1 eV on Ce)", "starting_structure": "a calculated one from the Materials Project"}, "values": {"filled_shells": {"Ag 4d": {"electrons_per_atom": 10.0, "centre_eV": -2.44, "lower_mark_eV": -4.2, "upper_mark_eV": -1.8}, "Ce 5d": {"electrons_per_atom": 1.0, "centre_eV": -6.27, "lower_mark_eV": -8.4, "upper_mark_eV": -3.8}, "Ce 4f": {"electrons_per_atom": 1.2, "centre_eV": -0.22, "lower_mark_eV": -3.6, "upper_mark_eV": 0.0}, "P 3p": {"electrons_per_atom": 1.0, "centre_eV": -7.69, "lower_mark_eV": -11.0, "upper_mark_eV": -4.5}, "O 2p": {"electrons_per_atom": 4.7, "centre_eV": -5.4, "lower_mark_eV": -8.5, "upper_mark_eV": -3.3}}, "shares_within_0.3_eV_of_the_valence_band_top_percent": {"Ce 4f": 98, "O 2p": 1}, "shares_within_0.3_eV_of_the_conduction_band_bottom_percent": {"Ce 4f": 98, "O 2p": 1, "Ce 5d": 1}, "shares_of_the_highest_filled_state_percent": {"Ce 4f": 98, "O 2p": 2}, "shares_of_the_lowest_empty_state_percent": {"Ce 4f": 98, "O 2p": 1}, "other_spins_edge_below_the_valence_band_top_eV": 1.72, "other_spins_edge_above_the_conduction_band_bottom_eV": 0.6, "top_and_bottom_have_opposite_spins": false}, "ground_state": {"method": "r²SCAN+U", "program": "dft", "energy_above_hull_meV_per_atom": 0, "magnetic_order": "ferromagnetic", "kind_of_order_is_decided_in_this_method": false}, "notes_on_the_results": {"notes": ["What a shell has below the lowest energy that is counted, as in the 2s bands of N, O and F, is left out, so its count can be short. That limit may run through a band here, so the marks and centres of P 3p may depend on it.", "The remaining notes are on the crystal's structure and ground state.", "The magnetic order is undecided, since the lowest states are too close to rank with confidence.", "The electrons with a U may settle in several states, and this is the lowest that a search found in this cell."]}, "run_times": {"this_property": ["r²SCAN+U single point with density of states (72 atoms, 36 k-points, 240-point k-mesh for the density of states, spin-polarised): 14 min on 16 vCPUs (AMD EPYC)."]}}